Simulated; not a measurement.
{"formula": "Pt7Cu4", "space_group": "P1", "property": "Bader charges", "method": {"name": "r²SCAN, with Bader's analysis of the density", "program": "our DFT code", "known_error": "In our tests on over 100 crystals, our DFT code's and VASP's mean charges of an element differed by 0.01 e in the median, and by about 0.3 e at most, in perchlorates, where our DFT code's match a calculation with all the electrons."}, "notes": ["Sites are numbered by element in the order of the structure's list, and are given only where an element's atoms differ by 0.05 e or more.", "A Bader charge is not an oxidation state: in a salt it's usually smaller, and in an alloy it also counts how the atoms share the space.", "Our own script averages the atoms' charges, and gives any maximum of the density on a bond between two like atoms of a non-metal or metalloid to those atoms.", "Electrons between the atoms, as in an electride, count as an atom's unless the density has a maximum there.", "The values leave out spin–orbit coupling."], "caution": "The crystal's structure or ground state is in some doubt; see the notes after the results.", "values": {"mean_charges_e": {"Pt": -0.22, "Cu": 0.39}, "charges_of_unlike_sites_e": {"Pt1": -0.14, "Pt2": -0.19, "Pt3": -0.26, "Pt4": -0.27, "Pt5": -0.17, "Pt6": -0.28, "Pt7": -0.24, "Cu1": 0.38, "Cu2": 0.44, "Cu3": 0.36, "Cu4": 0.38}, "mean_basin_volumes_Å3": {"Pt": 16.2, "Cu": 10.4}}, "structure": {"cell": {"a": 4.693, "b": 4.689, "c": 7.184, "alpha": 96.11, "beta": 90.19, "gamma": 99.7}, "sites": [["Pt", "1a", 0, 0, 0], ["Pt", "1a", 0.0825, 0.5364, 0.1896], ["Pt", "1a", 0.1786, 0.0848, 0.3668], ["Pt", "1a", 0.3642, 0.1706, 0.7175], ["Pt", "1a", 0.4567, 0.7195, 0.903], ["Pt", "1a", 0.6303, 0.8096, 0.2833], ["Pt", "1a", 0.907, 0.4514, 0.8057], ["Cu", "1a", 0.2725, 0.628, 0.5449], ["Cu", "1a", 0.5434, 0.267, 0.0911], ["Cu", "1a", 0.7237, 0.3583, 0.4546], ["Cu", "1a", 0.8155, 0.9023, 0.6333]], "relaxed_in": "r²SCAN", "starting_structure": "a calculated one from the Alexandria database"}, "ground_state": {"method": "r²SCAN", "program": "our DFT code", "energy_above_hull_meV_per_atom": 50, "magnetic_order": "none"}, "notes_on_the_results": {"notes": ["The remaining notes are on the crystal's structure and ground state.", "Another structure of this formula, one from Alexandria in space group P-1, lies 16 meV per atom below the crystal."]}, "run_times": {"this_property": ["Our DFT code, r²SCAN single point with Bader charges (11 atoms, 560 k-points): 98 s on 16 vCPUs (Intel Xeon)."]}}